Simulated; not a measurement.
{"material": "amorphous SiO₂/largely crystalline HfO₂ with an oxide layer of Nd", "family": "dipole layers between amorphous silica and largely crystalline hafnia", "design": {"dopant": "Nd", "codopant": null, "share": 50}, "added_cations_1e14_per_cm2": {"Nd": 7.26}, "method": "Learned potentials made this structure. NEP89 quenched the two films, and PET-MAD relaxed them, and then, with every mass set to 25 u, melted the middle of the stack at 5000 K, held it at 3200 K for 4.5 ps, cooled it to 1400 K in 9 ps and then to 100 K, and relaxed it. r²SCAN in our DFT code at 500 eV (PAW, Γ point, dipole correction) then relaxed it for up to 12 steps, towards 0.12 eV/Å. Atoms tagged 0 stayed where the potentials put them, and those tagged 2 moved as one body. The undoped stacks' and crystalline oxides' values were calculated beforehand in our DFT code, with the same PAW files. A threshold shift is the vacuum step of a blank, which is the same stack with a layer of HfO₂, less this stack's. The learned potential is poor for open 4f shells, so it melted La in place of Nd, and only the DFT relaxation tells the two apart. There Nd is trivalent, with its 4f electrons held in the core, so their levels are left out of the gap.", "check_against_measurements": "This method missed its check: for six elements, differences between mean shifts were 0.32 V off, where 0.25 was allowed and predicting no change gives 0.44. That supports a large change's direction, and not its size. The other quantities are unchecked. No measured shift was compared for Nd.", "limits": "There is no silicon channel, gate metal or fixed charge, and the layer was put at the interface by hand. The potentials have no explicit long-range electrostatics. PET-MAD's energies favour large dipoles more than r²SCAN's do, so it probably exaggerates differences between layers. The slab's free faces can set its gap. The melt's height is fixed by an assumed volume for each oxide, which the added thickness mostly repeats.", "note": "This is one small glass. Its step scatters from glass to glass by 0.6 to 1.2 V, depending on the layer, so only the mean of many is a prediction. A state's shares are as our DFT code divides it among the atoms, and another division would give other shares.", "caution": "Some of these results are doubtful; see the notes after them.", "zero_of_the_shifts": "The blank only adds HfO₂ to HfO₂, which should shift nothing, yet its vacuum step lies 0.26 ± 0.05 V from that of the stack with no layer, for an unknown cause. So the zero of these shifts is unsure by about that much, and those from the blank were mostly more negative than the measured ones.", "threshold_shift_of_all_cells_V": {"mean": -0.508, "standard_error": 0.069, "cells": 127, "mean_from_the_stack_with_no_layer": -0.242}, "r2SCAN": {"vacuum_step_hafnia_less_silica_eV": -0.493, "slab_gap_eV": 4.158, "highest_filled_state_shares": {"Si": 0.0, "O": 0.95, "Hf": 0.02, "Nd": 0.03}, "lowest_empty_state_shares": {"Si": 0.05, "O": 0.59, "Hf": 0.03, "Nd": 0.33}, "threshold_shift_V": -0.926, "largest_force_left_eV_per_angstrom": 0.092, "dopants": {"Nd": {"effective_coordination_number": 5.06, "oxygen_bond_angstrom": 2.351, "share_of_its_oxygens_on_Si": 0.32, "share_of_its_oxygens_on_Hf": 0.56}}, "Si_O_Si_bridges": 45, "oxygens_on_one_Si": 6, "O_O_bonds": 0}, "structure_from_the_learned_potentials": {"cell_angstrom": [10.5, 10.5, 29.0], "elements": "Si O O Si Si Si Si O O Si Si O Si O O O O O O Si O O Si O O O O Si O Si O Si O O O O O O Si O O O Si O Si O Si Si O Si O Si Si O O Si O O O O O O O Si O Si O O O O O O O O O Hf Hf Hf O O O Hf O Hf O Hf O Hf Hf Hf O O O Hf O O Hf Hf O O Hf Hf O O O Hf O O Hf O O Hf O O O O O Hf Hf O O Hf O O Hf O O Hf Hf O O O O O O O O O O O Hf O O O Nd Nd O O Nd Nd O O O O O O Nd O Nd Nd O Nd O O", "tags": "00011000001101010111011001100101111101110100111110001101111001001010101012121222221222212211211211212121112211121121212211221222211121121121112211111111111111111111", "positions_angstrom": [[0.76, 0.581, 5.706], [4.452, 4.374, 7.872], [8.65, 3.185, 6.595], [3.313, 3.511, 12.071], [9.878, 4.84, 10.296], [4.683, 7.5, 6.406], [5.706, 1.906, 5.799], [0.191, 9.733, 6.413], [2.17, 0.05, 5.054], [8.631, 1.666, 6.006], [6.14, 6.064, 10.212], [4.588, 6.317, 9.825], [9.533, 9.768, 7.555], [6.557, 6.639, 11.694], [4.379, 6.017, 5.793], [8.722, 4.21, 11.23], [1.183, 1.844, 6.631], [1.789, 0.136, 13.659], [6.889, 4.378, 13.056], [7.45, 0.574, 12.076], [5.341, 3.475, 5.534], [5.468, 10.338, 9.46], [7.219, 3.74, 11.56], [3.704, 10.429, 7.309], [3.813, 7.754, 7.761], [3.606, 0.35, 11.631], [10.025, 6.46, 10.153], [9.352, 4.511, 7.199], [2.787, 3.875, 5.895], [1.195, 5.332, 12.502], [4.206, 8.718, 5.415], [6.592, 6.019, 13.244], [10.161, 10.065, 9.01], [0.005, 3.244, 18.381], [7.545, 0.512, 13.68], [6.121, 10.068, 11.844], [7.197, 1.58, 5.256], [4.033, 8.624, 10.498], [3.564, 3.417, 8.978], [6.32, 4.44, 10.394], [8.646, 0.603, 7.249], [3.485, 3.937, 10.509], [1.56, 3.396, 6.843], [2.054, 3.38, 8.388], [3.602, 7.523, 9.374], [2.662, 4.767, 12.918], [0.766, 7.382, 10.667], [2.111, 0.768, 12.232], [1.983, 7.377, 9.574], [7.62, 7.162, 7.554], [9.89, 1.242, 5.013], [4.726, 0.668, 8.339], [4.768, 9.996, 10.911], [2.161, 2.389, 12.39], [8.622, 8.436, 7.551], [10.2, 10.197, 10.614], [7.088, 6.738, 9.06], [3.94, 1.845, 9.16], [5.263, 6.52, 14.014], [9.582, 4.357, 8.795], [0.354, 4.46, 6.564], [0.044, 8.726, 11.141], [4.675, 0.869, 5.079], [4.265, 4.461, 6.248], [8.756, 0.145, 11.229], [3.661, 10.243, 5.684], [0.71, 4.487, 11.17], [8.454, 5.859, 6.97], [1.394, 6.874, 12.065], [5.608, 1.663, 7.416], [7.067, 2.123, 11.656], [6.298, 7.531, 6.667], [2.404, 4.829, 19.621], [6.587, 1.54, 23.985], [7.322, 6.768, 18.266], [5.149, 1.539, 22.459], [6.203, 1.472, 18.409], [10.405, 5.034, 22.455], [6.262, 10.288, 22.172], [9.032, 5.033, 23.923], [3.736, 6.794, 21.98], [10.399, 1.538, 22.456], [0.25, 5.282, 13.779], [5.147, 8.54, 22.465], [3.734, 10.292, 21.977], [7.735, 10.287, 23.557], [8.994, 3.279, 21.972], [3.386, 6.717, 19.86], [7.737, 6.786, 23.557], [7.738, 3.284, 23.555], [2.438, 1.706, 19.746], [4.776, 6.624, 18.436], [3.776, 8.544, 23.937], [0.834, 5.204, 18.148], [7.732, 3.646, 18.152], [8.987, 6.789, 21.972], [3.564, 10.27, 19.835], [8.686, 10.245, 19.846], [1.335, 8.539, 23.984], [7.636, 5.054, 20.194], [2.485, 6.789, 23.561], [8.924, 3.385, 19.81], [6.27, 3.287, 22.164], [10.146, 1.498, 20.303], [4.856, 10.4, 18.279], [3.696, 3.28, 19.928], [1.021, 3.286, 22.164], [6.593, 5.035, 23.985], [0.858, 1.392, 18.562], [2.352, 8.506, 20.092], [5.853, 4.938, 16.572], [2.486, 3.286, 23.558], [9.301, 2.592, 15.128], [2.147, 6.893, 18.171], [1.014, 6.788, 22.171], [4.877, 8.564, 20.197], [1.012, 10.29, 22.171], [8.731, 6.81, 19.834], [2.482, 10.29, 23.561], [9.028, 8.538, 23.927], [10.049, 10.3, 18.29], [6.096, 8.488, 18.466], [3.778, 1.539, 23.933], [3.743, 3.285, 21.976], [6.213, 5.031, 18.684], [6.262, 6.789, 22.173], [1.341, 5.036, 23.984], [10.399, 8.539, 22.457], [5.154, 5.036, 22.46], [4.629, 3.069, 12.801], [5.018, 3.215, 18.433], [10.134, 8.582, 20.281], [8.984, 10.289, 21.97], [4.884, 5.024, 20.372], [7.582, 8.536, 20.06], [6.588, 8.538, 23.987], [4.91, 1.467, 20.353], [1.019, 8.588, 16.359], [1.335, 1.542, 23.986], [7.391, 10.149, 18.126], [0.922, 8.525, 18.559], [10.172, 5.104, 20.194], [3.781, 5.037, 23.929], [9.028, 1.533, 23.93], [9.986, 7.231, 15.261], [7.993, 4.268, 15.887], [1.093, 1.417, 16.516], [2.167, 10.206, 18.274], [5.687, 1.921, 14.403], [2.611, 10.192, 15.836], [7.671, 1.593, 19.805], [5.343, 8.253, 16.525], [4.691, 0.044, 14.773], [10.079, 6.941, 18.267], [0.935, 0.602, 11.097], [10.07, 5.138, 16.412], [8.916, 0.528, 16.132], [7.822, 6.54, 14.16], [6.353, 8.774, 14.6], [0.932, 3.38, 15.153], [6.792, 1.745, 16.47], [4.062, 6.153, 16.195], [8.487, 8.952, 15.438], [2.184, 4.61, 16.696]]}, "structure_after_r2SCAN": {"cell_angstrom": [10.5, 10.5, 29.0], "elements": "Si O O Si Si Si Si O O Si Si O Si O O O O O O Si O O Si O O O O Si O Si O Si O O O O O O Si O O O Si O Si O Si Si O Si O Si Si O O Si O O O O O O O Si O Si O O O O O O O O O Hf Hf Hf O O O Hf O Hf O Hf O Hf Hf Hf O O O Hf O O Hf Hf O O Hf Hf O O O Hf O O Hf O O Hf O O O O O Hf Hf O O Hf O O Hf O O Hf Hf O O O O O O O O O O O Hf O O O Nd Nd O O Nd Nd O O O O O O Nd O Nd Nd O Nd O O", "tags": "00011000001101010111011001100101111101110100111110001101111001001010101012121222221222212211211211212121112211121121212211221222211121121121112211111111111111111111", "positions_angstrom": [[0.76, 0.581, 5.706], [4.452, 4.374, 7.872], [8.65, 3.185, 6.595], [3.436, 3.416, 12.075], [9.972, 4.789, 10.287], [4.683, 7.5, 6.406], [5.706, 1.906, 5.799], [0.191, 9.733, 6.413], [2.17, 0.05, 5.054], [8.631, 1.666, 6.006], [6.251, 5.962, 10.169], [4.696, 6.238, 9.801], [9.533, 9.768, 7.555], [6.8, 6.478, 11.615], [4.379, 6.017, 5.793], [8.862, 4.057, 11.199], [1.183, 1.844, 6.631], [1.908, -0.192, 13.323], [7.031, 4.185, 12.953], [7.602, 0.477, 11.916], [5.341, 3.475, 5.534], [5.533, 10.277, 9.357], [7.34, 3.601, 11.435], [3.704, 10.429, 7.309], [3.813, 7.754, 7.761], [3.798, 0.342, 11.47], [10.098, 6.421, 10.227], [9.352, 4.511, 7.199], [2.787, 3.875, 5.895], [1.293, 5.261, 12.424], [4.206, 8.718, 5.415], [6.809, 5.834, 13.156], [10.258, 10.012, 8.948], [0.59, 3.014, 17.992], [7.704, 0.427, 13.51], [6.325, 9.906, 11.675], [7.197, 1.58, 5.256], [4.137, 8.534, 10.481], [3.572, 3.406, 8.976], [6.449, 4.331, 10.278], [8.646, 0.603, 7.249], [3.556, 3.894, 10.521], [1.56, 3.396, 6.843], [2.054, 3.38, 8.388], [3.687, 7.434, 9.366], [2.709, 4.629, 12.928], [0.895, 7.316, 10.659], [2.275, 0.658, 12.046], [2.076, 7.251, 9.538], [7.62, 7.162, 7.554], [9.89, 1.242, 5.013], [4.726, 0.668, 8.339], [4.92, 9.893, 10.825], [2.31, 2.256, 12.412], [8.622, 8.436, 7.551], [10.389, 10.162, 10.534], [7.142, 6.722, 9.043], [3.941, 1.832, 9.153], [5.459, 6.436, 13.785], [9.582, 4.357, 8.795], [0.354, 4.46, 6.564], [0.276, 8.717, 11.09], [4.675, 0.869, 5.079], [4.265, 4.461, 6.248], [8.947, 0.092, 11.134], [3.661, 10.243, 5.684], [0.85, 4.421, 11.073], [8.454, 5.859, 6.97], [1.584, 6.793, 12.021], [5.608, 1.663, 7.416], [7.144, 1.988, 11.46], [6.298, 7.531, 6.667], [2.965, 4.623, 19.201], [7.181, 1.33, 23.518], [7.885, 6.562, 17.769], [5.743, 1.329, 21.992], [6.757, 1.292, 18.068], [10.998, 4.824, 21.988], [6.855, 10.078, 21.705], [9.626, 4.823, 23.456], [4.329, 6.584, 21.513], [10.993, 1.328, 21.989], [0.279, 5.203, 13.633], [5.74, 8.33, 21.998], [4.327, 10.082, 21.51], [8.328, 10.077, 23.09], [9.587, 3.069, 21.505], [3.953, 6.508, 19.435], [8.331, 6.576, 23.09], [8.332, 3.074, 23.088], [3.02, 1.475, 19.267], [5.341, 6.407, 18.025], [4.37, 8.334, 23.47], [1.355, 4.992, 17.754], [8.251, 3.372, 17.722], [9.581, 6.579, 21.506], [4.124, 10.065, 19.376], [9.278, 10.039, 19.389], [1.929, 8.329, 23.517], [8.21, 4.851, 19.711], [3.078, 6.579, 23.095], [9.482, 3.167, 19.351], [6.864, 3.077, 21.697], [10.74, 1.241, 19.841], [5.439, 10.204, 17.877], [4.237, 3.078, 19.478], [1.615, 3.076, 21.697], [7.187, 4.825, 23.518], [1.425, 1.171, 18.095], [2.931, 8.313, 19.644], [6.308, 4.677, 16.126], [3.08, 3.076, 23.091], [9.74, 2.325, 14.69], [2.693, 6.669, 17.765], [1.607, 6.578, 21.704], [5.451, 8.349, 19.753], [1.605, 10.08, 21.704], [9.274, 6.605, 19.368], [3.076, 10.08, 23.094], [9.622, 8.328, 23.46], [10.588, 10.11, 17.771], [6.64, 8.301, 18.028], [4.371, 1.329, 23.466], [4.336, 3.075, 21.509], [6.758, 4.816, 18.206], [6.856, 6.579, 21.706], [1.934, 4.826, 23.517], [10.992, 8.329, 21.99], [5.747, 4.826, 21.993], [4.758, 3.019, 12.805], [5.537, 2.998, 17.979], [10.718, 8.381, 19.806], [9.578, 10.079, 21.503], [5.468, 4.794, 19.911], [8.16, 8.325, 19.599], [7.182, 8.328, 23.52], [5.496, 1.276, 19.9], [1.483, 8.262, 15.93], [1.929, 1.332, 23.519], [7.948, 9.988, 17.712], [1.496, 8.314, 18.114], [10.744, 4.927, 19.717], [4.375, 4.827, 23.462], [9.621, 1.323, 23.463], [10.186, 7.009, 15.253], [8.45, 3.982, 15.448], [1.69, 1.285, 16.058], [2.721, 9.975, 17.786], [5.901, 1.755, 14.293], [2.894, 9.948, 15.357], [8.26, 1.39, 19.423], [5.788, 8.075, 16.172], [4.965, -0.176, 14.437], [10.598, 6.774, 17.766], [1.134, 0.618, 10.869], [10.46, 4.802, 16.169], [9.282, 0.34, 15.736], [8.05, 6.293, 14.061], [6.673, 8.633, 14.253], [1.296, 3.242, 14.837], [7.275, 1.576, 16.087], [4.496, 5.96, 15.895], [8.803, 8.8, 15.024], [2.667, 4.42, 16.285]]}, "notes_on_the_results": {"known_limit": "Where our DFT code holds a lanthanide's 4f shell in the core, it uses pslibrary's PAW files with an added f projector. That projector was set by agreement with VASP, so a repeat in VASP isn't wholly independent. "}, "run_times": ["melt and quench of 2 cells with the learned potential PET-MAD, 64 runs (164 atoms): 2,869 to 5,592 s each on 4 vCPUs (AMD EPYC, Intel Xeon).", "r²SCAN relaxation in our DFT code, 127 runs (164 atoms): 146 to 1,504 s each on 16 vCPUs (AMD EPYC, Intel Xeon).", "HSE06 single point in our DFT code, 4 runs (164 atoms): 504 to 680 s each on 16 vCPUs (AMD EPYC, Intel Xeon)."]}